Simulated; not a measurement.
{"formula": "Rb2NaNpSe4", "space_group": "P2/m", "property": "electric field gradients and quadrupole couplings", "method": {"name": "r²SCAN+rVV10", "program": "dft", "known_error": "In our tests on 74 crystals, none a known magnet or with a U, 83 quadrupole couplings lay typically 10% from the measured ones, but small ones can be far off, and in four salts with nearly degenerate d orbitals Fe's Mössbauer splittings were mostly 1.6 to 3 times too large."}, "notes": ["The gradients are for atoms at rest. Vzz is the tensor's principal value of largest size. A coupling is the size of eQVzz/h, for the isotope's tabulated quadrupole moment Q (Stone, IAEA, INDC(NDS)-0833, 2021). A site's number counts its element's sites in the structure's order.", "Spin–orbit coupling is left out, which can move the gradients at and beside Np. In our tests it moved some heavy elements' by next to nothing, and Bi's in Bi₂Se₃ by over half.", "The gradients are those of the magnetic state, whose order, uneven filling of the orbitals or slight distortion can give a site a gradient or an asymmetry that the structure's symmetry forbids. Where it makes a site's atoms differ, the largest is given. An NQR line leaves out the hyperfine field of that order, which would split it.", "The remaining notes are on the crystal's structure and ground state.", "A partly filled 5f shell has several states in r²SCAN, and a calculation can end in one that is up to 0.1 eV per atom above the lowest, with another gap and another ranking of the magnetic orders.", "The ground state's moments on neptunium are the spins alone, without the orbital moments that spin–orbit coupling brings. The real moments on neptunium, and their order, may be quite different, or they may vanish.", "r²SCAN puts the filled 5f levels of neptunium too high and the empty ones too low, so the real gap may be much wider than r²SCAN's.", "With spin–orbit coupling a gap in r²SCAN+rVV10 is usually too narrow, so it needn't be nearer the real one than the gap without.", "r²SCAN+rVV10 can choose the wrong magnetic order, or give one to a crystal that really has none."], "caution": "Some of these results are doubtful; see the notes after them.", "structure": {"cell": {"a": 7.315, "b": 4.293, "c": 8.172, "beta": 107.29}, "sites": [["Rb", "1a", 0, 0, 0], ["Rb", "1e", 0.5, 0.5, 0], ["Na", "1f", 0, 0.5, 0.5], ["Np", "1g", 0.5, 0, 0.5], ["Se", "2m", 0.2649, 0, 0.694], ["Se", "2n", 0.2852, 0.5, 0.3045]], "relaxed_in": "r²SCAN+rVV10", "starting_structure": "a calculated one from the Alexandria database"}, "values": {"sites": {"Rb1": {"Vzz_1e21_V_per_m2": -4.69, "asymmetry": 0.14, "isotope": "87Rb", "quadrupole_coupling_size_MHz": 15.1, "highest_NQR_line_MHz": 7.59}, "Rb2": {"Vzz_1e21_V_per_m2": -6.31, "asymmetry": 0.28, "isotope": "87Rb", "quadrupole_coupling_size_MHz": 20.4, "highest_NQR_line_MHz": 10.3}, "Na": {"Vzz_1e21_V_per_m2": -0.29, "asymmetry": 0.81, "Vzz_axis": "along a", "isotope": "23Na", "quadrupole_coupling_size_MHz": 0.732, "highest_NQR_line_MHz": 0.404}, "Np": {"Vzz_1e21_V_per_m2": null}, "Se1": {"Vzz_1e21_V_per_m2": 6.59, "asymmetry": 0.17}, "Se2": {"Vzz_1e21_V_per_m2": -4.3, "asymmetry": 0.25}}}, "ground_state": {"method": "r²SCAN+rVV10", "program": "dft", "energy_above_hull_meV_per_atom": 77, "magnetic_order": "antiferromagnetic"}, "notes_on_the_results": {"notes": ["In 10²¹ V/m², Vzz comes out as +13.2 (asymmetry 0.18) at Np. That isn't given as a value, since the f shell may be partly filled, and this calculation can't be relied on for which of its orbitals are filled.", "Where the asymmetry is near 1, Vzz's sign and axis say little."]}, "run_times": {"this_property": ["r²SCAN+rVV10 single point with electric field gradients (16 atoms, 80 k-points, spin-polarised): 49 s on 16 vCPUs (Intel Xeon)."]}}